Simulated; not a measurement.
{"formula": "C24H34O14", "space_group": "P-1", "property": "electric field gradients and quadrupole couplings", "method": {"name": "r²SCAN+rVV10", "program": "dft", "known_error": "In our tests on 74 crystals, 83 quadrupole couplings of various elements lay typically 10% from the measured ones, and within 25% four times in five, though small ones can be far off."}, "notes": ["The gradients are for atoms at rest. Vzz is the tensor's principal value of largest size. A coupling is the size of eQVzz/h, for the isotope's tabulated quadrupole moment Q (Stone, IAEA, INDC(NDS)-0833, 2021). A site's number counts its element's sites in the structure's order.", "Our tests had no ²H. Where water or a CH₃, NH₃ or NH₄ group turns, a measured coupling is an average, and can be far smaller.", "The remaining notes are on the crystal's structure and ground state.", "In a crystal of molecules, the gap in r²SCAN+rVV10 was typically 35 to 45% narrower than by G₀W₀ in our tests."], "caution": "Some of these results are doubtful; see the notes after them.", "values": {"sites": {"C1": {"Vzz_1e21_V_per_m2": 2.19, "asymmetry": 0.54}, "C2": {"Vzz_1e21_V_per_m2": 2.27, "asymmetry": 0.47}, "C3": {"Vzz_1e21_V_per_m2": 1.07, "asymmetry": 0.92}, "C4": {"Vzz_1e21_V_per_m2": 2.22, "asymmetry": 0.53}, "C5": {"Vzz_1e21_V_per_m2": -1.15, "asymmetry": 0.7}, "C6": {"Vzz_1e21_V_per_m2": 1.19, "asymmetry": 0.91}, "C7": {"Vzz_1e21_V_per_m2": 1.31, "asymmetry": 0.76}, "C8": {"Vzz_1e21_V_per_m2": 4.15, "asymmetry": 0.84}, "C9": {"Vzz_1e21_V_per_m2": -1.0, "asymmetry": 0.85}, "C10": {"Vzz_1e21_V_per_m2": 4.02, "asymmetry": 0.85}, "C11": {"Vzz_1e21_V_per_m2": 0.95, "asymmetry": 0.98}, "C12": {"Vzz_1e21_V_per_m2": 4.26, "asymmetry": 0.72}, "H1": {"Vzz_1e21_V_per_m2": 2.73, "asymmetry": 0.03, "isotope": "2H", "quadrupole_coupling_size_MHz": 0.189, "highest_NQR_line_MHz": 0.143}, "H2": {"Vzz_1e21_V_per_m2": 2.71, "asymmetry": 0.02, "isotope": "2H", "quadrupole_coupling_size_MHz": 0.187, "highest_NQR_line_MHz": 0.141}, "H3": {"Vzz_1e21_V_per_m2": 2.8, "asymmetry": 0.03, "isotope": "2H", "quadrupole_coupling_size_MHz": 0.193, "highest_NQR_line_MHz": 0.146}, "H4": {"Vzz_1e21_V_per_m2": 2.76, "asymmetry": 0.02, "isotope": "2H", "quadrupole_coupling_size_MHz": 0.191, "highest_NQR_line_MHz": 0.144}, "H5": {"Vzz_1e21_V_per_m2": 2.76, "asymmetry": 0.01, "isotope": "2H", "quadrupole_coupling_size_MHz": 0.191, "highest_NQR_line_MHz": 0.144}, "H6": {"Vzz_1e21_V_per_m2": 2.75, "asymmetry": 0.03, "isotope": "2H", "quadrupole_coupling_size_MHz": 0.19, "highest_NQR_line_MHz": 0.144}, "H7": {"Vzz_1e21_V_per_m2": 2.81, "asymmetry": 0.03, "isotope": "2H", "quadrupole_coupling_size_MHz": 0.195, "highest_NQR_line_MHz": 0.147}, "H8": {"Vzz_1e21_V_per_m2": 1.69, "asymmetry": 0.15, "isotope": "2H", "quadrupole_coupling_size_MHz": 0.117, "highest_NQR_line_MHz": 0.092}, "H9": {"Vzz_1e21_V_per_m2": 2.75, "asymmetry": 0.04, "isotope": "2H", "quadrupole_coupling_size_MHz": 0.19, "highest_NQR_line_MHz": 0.144}, "H10": {"Vzz_1e21_V_per_m2": 2.74, "asymmetry": 0.02, "isotope": "2H", "quadrupole_coupling_size_MHz": 0.189, "highest_NQR_line_MHz": 0.143}, "H11": {"Vzz_1e21_V_per_m2": 2.73, "asymmetry": 0.04, "isotope": "2H", "quadrupole_coupling_size_MHz": 0.189, "highest_NQR_line_MHz": 0.143}, "H12": {"Vzz_1e21_V_per_m2": 2.47, "asymmetry": 0.12, "isotope": "2H", "quadrupole_coupling_size_MHz": 0.171, "highest_NQR_line_MHz": 0.133}, "H13": {"Vzz_1e21_V_per_m2": 3.75, "asymmetry": 0.13, "isotope": "2H", "quadrupole_coupling_size_MHz": 0.259, "highest_NQR_line_MHz": 0.203}, "H14": {"Vzz_1e21_V_per_m2": 2.67, "asymmetry": 0.01, "isotope": "2H", "quadrupole_coupling_size_MHz": 0.185, "highest_NQR_line_MHz": 0.139}, "H15": {"Vzz_1e21_V_per_m2": 2.62, "asymmetry": 0.12, "isotope": "2H", "quadrupole_coupling_size_MHz": 0.181, "highest_NQR_line_MHz": 0.141}, "H16": {"Vzz_1e21_V_per_m2": 3.69, "asymmetry": 0.12, "isotope": "2H", "quadrupole_coupling_size_MHz": 0.255, "highest_NQR_line_MHz": 0.199}, "H17": {"Vzz_1e21_V_per_m2": 2.7, "asymmetry": 0.04, "isotope": "2H", "quadrupole_coupling_size_MHz": 0.187, "highest_NQR_line_MHz": 0.142}, "O1": {"Vzz_1e21_V_per_m2": 11.7, "asymmetry": 0.1, "Vzz_axis": "at 48° to the line to its nearest atom, an H", "isotope": "17O", "quadrupole_coupling_size_MHz": 7.23, "highest_NQR_line_MHz": 2.17}, "O2": {"Vzz_1e21_V_per_m2": 12.5, "asymmetry": 0.17, "Vzz_axis": "at 42° to the line to its nearest atom, an H", "isotope": "17O", "quadrupole_coupling_size_MHz": 7.77, "highest_NQR_line_MHz": 2.32}, "O3": {"Vzz_1e21_V_per_m2": 12.4, "asymmetry": 0.2, "Vzz_axis": "at 44° to the line to its nearest atom, an H", "isotope": "17O", "quadrupole_coupling_size_MHz": 7.67, "highest_NQR_line_MHz": 2.28}, "O4": {"Vzz_1e21_V_per_m2": -14.6, "asymmetry": 0.17, "Vzz_axis": "at 89° to its shortest bond (to C)", "isotope": "17O", "quadrupole_coupling_size_MHz": 9.05, "highest_NQR_line_MHz": 2.7}, "O5": {"Vzz_1e21_V_per_m2": -14.3, "asymmetry": 0.74, "Vzz_axis": "at 85° to the line to its nearest atom, an H", "isotope": "17O", "quadrupole_coupling_size_MHz": 8.82, "highest_NQR_line_MHz": 2.44}, "O6": {"Vzz_1e21_V_per_m2": -13.3, "asymmetry": 0.27, "Vzz_axis": "at 87° to its shortest bond (to C)", "isotope": "17O", "quadrupole_coupling_size_MHz": 8.23, "highest_NQR_line_MHz": 2.43}, "O7": {"Vzz_1e21_V_per_m2": -13.0, "asymmetry": 0.45, "Vzz_axis": "at 88° to its shortest bond (to C)", "isotope": "17O", "quadrupole_coupling_size_MHz": 8.06, "highest_NQR_line_MHz": 2.33}}}, "structure": {"cell": {"a": 8.835, "b": 9.227, "c": 9.09, "alpha": 90.94, "beta": 107.23, "gamma": 116.8}, "sites": [["C", "2i", 0.0482, 0.4297, 0.1298], ["C", "2i", 0.0575, 0.6698, 0.0182], ["C", "2i", 0.0973, 0.3529, 0.2695], ["C", "2i", 0.1086, 0.6002, 0.1472], ["C", "2i", 0.1216, 0.7269, 0.4048], ["C", "2i", 0.1185, 0.8524, 0.0375], ["C", "2i", 0.2286, 0.7081, 0.3049], ["C", "2i", 0.2504, 0.8017, 0.5683], ["C", "2i", 0.2704, 0.3408, 0.2899], ["C", "2i", 0.3104, 0.2605, 0.4281], ["C", "2i", 0.3021, 0.95, 0.0158], ["C", "2i", 0.348, 0.1244, -0.0017], ["H", "2i", 0.0125, 0.7709, 0.7421], ["H", "2i", 0.0126, 0.6064, 0.403], ["H", "2i", 0.0205, 0.8773, 0.953], ["H", "2i", 0.0632, 0.8056, 0.3587], ["H", "2i", 0.1159, 0.4229, 0.377], ["H", "2i", 0.1279, 0.8997, 0.1523], ["H", "2i", 0.2584, 0.2724, 0.1847], ["H", "2i", 0.265, 0.2623, 0.879], ["H", "2i", 0.3126, 0.6568, 0.3699], ["H", "2i", 0.2986, 0.8922, 0.908], ["H", "2i", 0.3221, 0.8307, 0.2929], ["H", "2i", 0.3372, 0.0726, 0.4895], ["H", "2i", 0.318, 0.4122, 0.7276], ["H", "2i", 0.3844, 0.4646, 0.3117], ["H", "2i", 0.362, 0.7407, 0.7564], ["H", "2i", 0.3859, 0.5317, 0.8854], ["H", "2i", 0.41, 0.9495, 0.1122], ["O", "2i", 0.2225, 0.1406, 0.8936], ["O", "2i", 0.2633, 0.6902, 0.6521], ["O", "2i", 0.3238, 0.1274, 0.395], ["O", "2i", 0.3266, 0.3114, 0.5598], ["O", "2i", 0.3001, 0.4207, 0.8272], ["O", "2i", 0.3426, 0.9508, 0.6189], ["O", "2i", 0.4944, 0.2441, 0.0758]], "relaxed_in": "r²SCAN+rVV10", "starting_structure": "a measured one from the Crystallography Open Database"}, "ground_state": {"method": "r²SCAN+rVV10", "program": "dft", "energy_above_hull_meV_per_atom": 124, "magnetic_order": "none"}, "notes_on_the_results": {"notes": ["By Löwdin's projections, O4's p orbital along the axis of Vzz holds 1.84 electrons, and the two across it 1.49 each on average; O5's p orbital along the axis of Vzz holds 1.94 electrons, and the two across it 1.56 each on average; O6's p orbital along the axis of Vzz holds 1.80 electrons, and the two across it 1.49 each on average. These counts move charge from anions to cations, so they compare only between sites with like neighbours, and to about 0.03 electron. In our tests such counts followed large changes of a gradient, but not always those of about 10%.", "Where the asymmetry is near 1, Vzz's sign and axis say little.", "The remaining notes are on the crystal's structure and ground state.", "Its volume ends 8% smaller than in the measured structure from which it began. The calculation leaves out thermal and zero-point expansion."]}, "run_times": {"this_property": ["r²SCAN+rVV10 single point with electric field gradients (72 atoms, 80 k-points): 28 s on 16 vCPUs (AMD EPYC).", "r²SCAN+rVV10 single point (72 atoms, 80 k-points): 55 s on 16 vCPUs (AMD EPYC).", "Together these used 22 vCPU-minutes."]}}